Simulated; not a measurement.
{"formula": "La2Rh3PdIn2", "space_group": "P3m1", "property": "plasma frequency and Fermi velocity", "method": {"name": "r²SCAN", "program": "The DFT code and BoltzTraP2 26.3.1", "known_error": "In our tests on 28 metals, its plasma frequencies missed the measured ones by 13% in the median and were mostly too high, most of all in the magnets Fe and FeSn, at 1.7 and 2.6 times the measured."}, "notes": ["BoltzTraP2 interpolated the bands from 396 irreducible k-points. The sums over the Fermi surface are at 300 K, without spin–orbit coupling. The plasma frequency is Drude's, unscreened. All electrons are taken to have one mean free path λ, which isn't calculated. Correlations that make electrons heavier are left out."], "structure": {"cell": {"a": 4.58, "c": 9.372}, "sites": [["La", "1a", 0, 0, 0], ["La", "1b", "1/3", "2/3", 0.4865], ["Rh", "1a", 0, 0, 0.3164], ["Rh", "1a", 0, 0, 0.6716], ["Rh", "1b", "1/3", "2/3", 0.1664], ["Pd", "1b", "1/3", "2/3", 0.819], ["In", "1c", "2/3", "1/3", 0.2414], ["In", "1c", "2/3", "1/3", 0.7349]], "relaxed_in": "r²SCAN", "starting_structure": "a calculated one from the Open Quantum Materials Database"}, "values": {"plasma_frequency_eV": 3.56, "rms_fermi_velocity_1e5_m_per_s": 4.35, "resistivity_times_mean_free_path_1e-16_ohm_m2": 18.0, "lowest_plasma_frequency_eV": 2.49, "highest_plasma_frequency_eV": 3.99, "resistivity_times_mean_free_path_along_best_axis_1e-16_ohm_m2": 14.7, "resistivity_times_mean_free_path_along_worst_axis_1e-16_ohm_m2": 32.2}, "ground_state": {"method": "r²SCAN", "program": "dft", "energy_above_hull_meV_per_atom": 58, "magnetic_order": "none"}, "notes_on_the_results": {"notes": ["The plasma frequency is 3.99 eV in the ab plane and 2.49 along c, with a root mean square of 3.56. On their own k-mesh, these sums have 0.55 states per eV and atom at the Fermi level.", "The resistivity times λ is 14.7 × 10⁻¹⁶ Ω m² in the ab plane and 32.2 along c, with a harmonic mean of 18.0."]}, "run_times": {"this_property": ["r²SCAN single point with band energies (8 atoms, 375 k-points, bands at 58 k-points): 29 s on 4 vCPUs (AMD EPYC).", "r²SCAN single point with band energies, 4 runs (8 atoms, 375 k-points): from 14 s (bands at 144 k-points) to 25 s (bands at 320 k-points) on 16 vCPUs (AMD EPYC), summing to 81 s.", "BoltzTraP2, band interpolation and Boltzmann transport, 3 runs (8 atoms, 5 bands): from 5 s (58 irreducible k-points) to 6 s (144 irreducible k-points) on 4 vCPUs (AMD EPYC), summing to 16 s.", "Together these used 25 vCPU-minutes."]}}